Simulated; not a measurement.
{"formula": "KBa2TeO6", "space_group": "P2_1/c", "property": "relaxed structure and formation energy", "method": {"name": "r²SCAN", "program": "dft", "known_error": "On oxides and halides in our tests, it missed measured formation enthalpies by 0.07 eV per atom and volumes by 1% on average. Its competing phases and elements may have used any of our builds. Put on one zero, their energies agreed within 0.13 meV per atom in nine of ten, but about one magnetic run in fifty ended in another state."}, "notes": ["A learned potential took the relaxation's first steps, and DFT finished it. No distortion of lower symmetry was looked for, except any that an order of spins or orbitals brings, so the crystal may be unstable against one.", "The values with spin–orbit coupling rest on a further run, with no atom moved and the spins started along c. All the others leave it out.", "The hull is built from a list of measured and predicted phases of these elements, in the same method. Most of those were relaxed by a learned potential and then loosely by DFT, which in a few left the potential's cell as it was.", "The states at the Fermi level are averaged over about 0.1 eV.", "A label such as O1 counts that element's sites, in the structure's order.", "The formation energy is relative to bcc K, bcc Ba, trigonal Te and O₂ molecules.", "Our list of phases has no other structure of this formula, so none was compared.", "Without a U, r²SCAN can turn an insulating oxide or halide with moments into a metal.", "r²SCAN can give a metal moments that are too large, or that the real one lacks, and can choose the wrong order."], "caution": "Some of these results are doubtful; see the notes after them.", "values": {"formation_energy_eV_per_atom": -2.073, "energy_above_hull_meV_per_atom": 55, "cohesive_energy_eV_per_atom": 4.5, "band_gap_eV": 0.0, "states_at_fermi_level_per_eV_per_atom": 0.3, "unenhanced_sommerfeld_coefficient_mJ_per_K2_per_mol_of_atoms": 0.71, "density_g_per_cm3": 5.29, "volume_Å3_per_atom": 16.88, "magnetic_order": "ferromagnetic", "kind_of_order_is_decided_in_this_method": false, "net_moment_μB_per_formula_unit": 1.0, "formation_energy_with_spin_orbit_eV_per_atom": -2.066, "band_gap_with_spin_orbit_eV": 0.0, "states_at_fermi_level_with_spin_orbit_per_eV_per_atom": 0.3, "dimensions_of_bonding": 3, "is_polar": false, "nearest_neighbours_Å": {"Te–O": 1.92, "K–O": 2.57, "Ba–O": 2.69}, "neighbours": {"K": "6 O (2 at 2.57, 2 at 2.58 and 2 at 2.62 Å) [KO₆ octahedron, angles 85 to 95°]", "Ba": "8 O at 2.69 to 3.17 Å [1 more O at 3.55 Å]", "Te": "6 O (4 at 1.92 and 2 at 1.93 Å) [TeO₆ octahedron]", "O1": "1 Te at 1.92 Å, 1 K at 2.58 Å and 3 Ba (1 at 2.73 and 2 at 3.00 Å)", "O2": "1 Te at 1.93 Å, 1 K at 2.62 Å and 3 Ba (1 at 2.73, 1 at 2.91 and 1 at 3.17 Å)", "O3": "1 Te at 1.92 Å, 1 K at 2.57 Å and 2 Ba at 2.69 and 2.74 Å"}, "shortest_distances_of_other_pairs_Å": {"K–Ba": 3.6}, "lowest_mixture_of_other_formulas": [{"formula": "Ba3TeO6", "space_group": "P-1", "share_of_atoms": 0.533, "formation_energy_eV_per_atom": -2.497, "structure_is_by_analogy": true}, {"formula": "K2Ba2Te2O9", "space_group": "P6_3/mmc", "share_of_atoms": 0.3, "formation_energy_eV_per_atom": -1.982, "structure_is_from": "OQMD"}, {"formula": "KO2", "space_group": "P2_1/c", "share_of_atoms": 0.1, "formation_energy_eV_per_atom": -0.941, "structure_is_from": "the Materials Project"}, {"formula": "K4TeO5", "space_group": "I4", "share_of_atoms": 0.067, "formation_energy_eV_per_atom": -1.6, "structure_is_from": "OQMD"}], "energy_above_that_mixture_meV_per_atom": 55}, "structure": {"cell": {"a": 6.122, "b": 6.336, "c": 10.595, "beta": 124.76}, "sites": [["K", "2a", 0, 0, 0], ["Ba", "4e", 0.2349, 0.0448, 0.747], ["Te", "2d", 0.5, 0, 0.5], ["O", "4e", 0.2123, 0.1716, 0.4664], ["O", "4e", 0.2804, 0.7484, 0.9476], ["O", "4e", 0.3714, 0.0369, 0.2882]], "relaxed_in": "r²SCAN", "before_relaxation": {"source": "a calculated one from the Alexandria database", "space_group": "P2_1/c", "cell": {"a": 6.22, "b": 6.42, "c": 10.772, "beta": 124.93}, "sites": [["K", "2a", 0, 0, 0], ["Ba", "4e", 0.2345, 0.0447, 0.7472], ["Te", "2d", 0.5, 0, 0.5], ["O", "4e", 0.2114, 0.1733, 0.4637], ["O", "4e", 0.2757, 0.7467, 0.942], ["O", "4e", 0.379, 0.0412, 0.2899]]}}, "notes_on_the_results": {"notes": ["Through its 8 O, Ba shares a face with 1 Te, edges with 4 Ba and 2 Te, and corners with 6 Ba and 1 Te. Through its 6 O, Te shares faces with 2 Ba, edges with 4 Ba, and corners with 2 Ba. That count leaves out K.", "The magnetic order is undecided, since the lowest states are too close to rank with confidence."]}, "run_times": {"relaxation_and_ground_state": ["The learned potential PET-MAD, first guess at the structure, which DFT may not use (20 atoms): 14 s on 4 vCPUs (Intel Xeon).", "r²SCAN single point (20 atoms, 36 k-points, spin-polarised): 28 s on 4 vCPUs (Intel Xeon).", "r²SCAN single point, 56 runs: from 11 s (20 atoms, 90 k-points, light settings) to 65 s (20 atoms, 90 k-points, spin-polarised, light settings) on 16 vCPUs, summing to 34 min.", "r²SCAN relaxation (20 atoms, 120 k-points, spin-polarised, 6 steps): 52 s on 16 vCPUs (Intel Xeon).", "r²SCAN single point with band energies, 3 runs (20 atoms, 280 k-points, spin-polarised): from 39 s (bands at 20 k-points) to 1.9 min (bands at 209 k-points) on 16 vCPUs (Intel Xeon), summing to 3.5 min.", "r²SCAN single point with density of states (20 atoms, 60 k-points, 480-point k-mesh for the density of states, spin-polarised): 34 s on 16 vCPUs (Intel Xeon).", "r²SCAN+SOC single point with density of states (20 atoms, 60 k-points, 480-point k-mesh for the density of states): 3.7 min on 16 vCPUs (Intel Xeon).", "Together these used 11 vCPU-hours."]}}